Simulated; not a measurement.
{"material": "amorphous Al₅₀Y₂₈Sc₁₃La₉ oxide", "nominal_atomic_percent": {"Al": 20.0, "La": 3.6, "O": 60.0, "Sc": 5.2, "Y": 11.2}, "how_its_cells_were_made": "The learned potential PET-MAD-S 1.6 cooled 6 melts of about 100 atoms (starting temperature 3300 to 3900 K) at 73 to 85 K/ps, with its pressure corrected to DFT's, to 45% of their starting temperature, and then to 300 K in a few ps. VASP, in r²SCAN+rVV10 without spin, then relaxed each glass's atoms and volume at 0 K. Springs kept the hot anions from pairing. So fast a quench leaves more disorder than a real glass has, and the composition may really crystallise or unmix.", "cells": 6, "density": {"method": "The volume that VASP's r²SCAN+rVV10 gave after the learned potential's quench.", "known_error": "It was 4% from the measured density (root mean square) in 45 oxide glasses and dense films.", "g_per_cm3": 4.24}, "thermal_conductivity": {"method": "Calculated by the harmonic theory of Allen and Feldman, in r²SCAN+rVV10 without spin, by our plane-wave PAW DFT code. That relaxed each cell's atoms again at its volume, to 0.003 eV/Å, and found its force constants by perturbation theory, at 500 eV and Γ. They were interpolated to 4×4×4 wavevectors, with the long-ranged forces of the Born charges. A mode's diffusivity sums its couplings to the others by the heat flux, and we gave that sum's delta function a Gaussian's standard deviation of 1.2 meV, which is four spacings of the lower half of the modes. The modes have Bose–Einstein statistics, and the structure is frozen at every temperature. Anharmonicity, the long free paths of sound waves, any electrons' heat and a film's interfaces are left out.", "known_error": "It usually reads low, and it failed its check on films. For about 55 bulk oxide glasses at room temperature, it gave a median 0.8 of the measured value, and 0.65 to 1.1 for eight in ten. About a quarter of those were measured as diffusivities, which we multiplied by our own heat capacities. For 19 oxide and nitride films the median was 0.8 too, but that range was 0.5 to 1.6, and it predicted the changes between one laboratory's films no better than assuming none. In–Zn and In–Ga–Zn oxides read 0.45 to 0.75, and no oxide of Hf or Zr could be checked. Other temperatures are nearly unchecked, and the cold values can be much lower still, as Si₃N₄'s was at 100 K.", "numerical_tests": "In tests on three to fourteen oxide cells each, other k-points, a higher cutoff or HSE06 moved the value at 300 K by under 2%. Twice the atoms moved Al₂O₃'s by 2%, and SiO₂'s by −1 ± 8%. VASP's force constants, with our own sum, agreed within 3% in two cells.", "cautions": ["Some of these results are doubtful; see the notes after them."], "at_300_k_w_per_m_k": 0.979, "its_standard_error_over_the_cells": 0.02, "by_cell_at_300_k_w_per_m_k": {"1": 0.913, "2": 0.964, "3": 1.02, "4": 1.03, "5": 0.958, "6": 0.989}, "thermal_diffusivity_at_300_k_mm2_per_s": 0.416, "by_temperature_w_per_m_k": {"100 K": 0.45, "150 K": 0.653, "200 K": 0.8, "250 K": 0.904, "300 K": 0.979, "400 K": 1.07, "500 K": 1.13, "600 K": 1.16}, "notes_on_the_results": {"cautions": ["In cell 3, some interpolated modes away from Γ are imaginary, and are left out."]}}, "minimum_thermal_conductivity": {"method": "Cahill and Pohl's formula, for comparison, with the speeds of sound from Voigt's averages of VASP's r²SCAN+rVV10 elastic constants. For those a learned potential proposed how the ions follow a strain.", "known_error": "For about 75 oxides and nitrides, the value at 300 K was a median 1.0 times the measured one, and 0.7 to 1.6 for eight in ten. Such cells' Young's moduli average about a fifth under the measured ones, so the speeds are probably a tenth low.", "longitudinal_and_transverse_speeds_km_per_s": [6.22, 3.3], "at_300_k_w_per_m_k": 1.1, "at_high_temperature_w_per_m_k": 1.3}, "thermodynamics": {"method": "Our harmonic sums over the same r²SCAN+rVV10 modes of our DFT code, at constant volume.", "known_error": "They weren't checked against measurements. They leave out anharmonicity, expansion, the glass transition and the configurational entropy.", "heat_capacity_j_per_g_k": {"100 K": 0.206, "150 K": 0.326, "200 K": 0.424, "250 K": 0.499, "300 K": 0.555, "400 K": 0.63, "500 K": 0.673, "600 K": 0.7}, "vibrational_entropy_at_300_k_j_per_k_and_mole_of_atoms": 17.4, "zero_point_energy_mev_per_atom": 75.6}, "vibrations": {"method": "Our sums over the same harmonic r²SCAN+rVV10 modes and Allen–Feldman diffusivities of our DFT code, with the cells pooled. A participation ratio is 1 where all atoms share a mode's energy equally.", "known_error": "They weren't checked against measurements. In four cells of various glasses, VASP's wavenumbers agreed within about 5 cm⁻¹ (root mean square). So small a cell describes the lowest band poorly, and overstates a localised mode's participation ratio.", "columns": ["per cent of the modes", "their mean diffusivity in mm²/s", "per cent of the conductivity at 300 K", "their mean participation ratio at Γ", "per cent of the infrared intensity at Γ, by the Born charges of every cell"], "by_wavenumber_per_cm": {"0 to 50": [0.9, 1.374, 4.0, 0.08, 0.1], "50 to 100": [5.1, 0.627, 10.5, 0.18, 0.9], "100 to 150": [7.7, 0.533, 13.3, 0.27, 2.2], "150 to 200": [8.5, 0.479, 12.9, 0.37, 3.5], "200 to 250": [8.1, 0.442, 10.9, 0.45, 5.4], "250 to 300": [8.3, 0.403, 9.7, 0.46, 7.1], "300 to 350": [8.1, 0.387, 8.5, 0.44, 7.2], "350 to 400": [7.6, 0.377, 7.4, 0.43, 8.7], "400 to 450": [6.9, 0.37, 6.1, 0.41, 9.6], "450 to 500": [6.3, 0.348, 4.9, 0.39, 8.5], "500 to 550": [5.1, 0.317, 3.3, 0.35, 7.0], "550 to 600": [4.2, 0.283, 2.2, 0.32, 5.1], "600 to 650": [4.1, 0.243, 1.7, 0.27, 5.2], "650 to 700": [4.0, 0.208, 1.2, 0.22, 6.3], "700 to 750": [4.4, 0.2, 1.2, 0.2, 8.3], "750 to 800": [4.3, 0.204, 1.0, 0.2, 6.8], "800 to 850": [3.4, 0.211, 0.7, 0.16, 4.1], "850 to 900": [2.1, 0.233, 0.4, 0.1, 3.2], "900 to 950": [0.7, 0.123, 0.1, 0.05, 0.8], "950 to 1000": [0.1, 0.007, 0.0, 0.02, 0.0]}}, "dielectric_response": {"method": "Perturbation theory in r²SCAN+rVV10 by our DFT code, on a shifted 2×2×2 mesh, with the ions' part from the harmonic modes at Γ. One soft mode can dominate that part in a cell, so these are medians over every cell.", "known_error": "These weren't themselves checked against measurements. In 356 oxide cells both constants were a median 2% above those of a method in VASP, whose static constant erred by about 25% against measured oxides. That one was 1.6 to 1.8 times too high for five of nine films with much La or Zr, and only 0.4 to 0.6 of the four highest measured constants, those of Nb₂O₅, SrTa₂O₆, LaLuO₃ and a bismuth borate.", "electronic_dielectric_constant": 3.46, "static_dielectric_constant": 14.2, "mean_born_charges_e": {"Al": 2.71, "La": 4.0, "O": -2.13, "Sc": 3.5, "Y": 3.66}}, "run_times": ["r²SCAN+rVV10 relaxation, perturbation theory with a field and Allen–Feldman sums in our DFT code, 6 runs (100 atoms): 351 to 497 s each on 16 vCPUs (AMD EPYC)."]}